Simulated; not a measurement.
{"formula": "LiTl3Mn2Br9", "space_group": "P-3m1", "property": "magnetic ground state among collinear orders", "method": {"name": "r²SCAN+U+rVV10 (U = 1.7 eV on Mn)", "program": "dft", "known_error": "On oxides and halides with a U in our tests, it told rightly whether a magnet has a net moment or is an antiferromagnet in 158 of 184, missed measured ordered moments by 0.3 μB on average, and gave an order to 10 of 11 that really have none. Its competing phases and elements may have used any of our builds. Put on one zero, their energies agreed within 0.13 meV per atom in nine of ten, but about one magnetic run in fifty ended in another state."}, "notes": ["The moments are spins alone, and a site's is that within a sphere whose radius is about 0.4 of its atom's shortest bond.", "A label such as Br1 counts that element's sites, in the structure's order.", "The values with spin–orbit coupling rest on a further run, with no atom moved and the spins started along c. All the others leave it out.", "The polarisation is averaged over about 0.1 eV."], "caution": "Some of these results are doubtful; see the notes after them.", "values": {"magnetic_order": "ferromagnetic", "kind_of_order_is_decided_in_this_method": true, "net_moment_μB_per_formula_unit": 9.0, "magnetisation_T": 0.25, "site_moments_μB": {"Mn": 4.28, "Br1": -0.04}, "spin_polarisation_at_fermi_level_percent": 100, "whole_band_gap_of_the_insulating_spin_eV": 3.57, "with_spin_orbit": {"sizes_of_spin_moments_μB": {"Mn": 4.29}, "net_spin_moment_μB_per_formula_unit": 9.02}, "without_it_on_the_same_k_points": {"sizes_of_spin_moments_μB": {"Mn": 4.28}, "net_spin_moment_μB_per_formula_unit": 9.0}, "list_of_orders": [{"order": "parallel spins", "energy_meV_per_magnetic_atom": 0}, {"order": "spins opposed in none of the Mn–Mn pairs at 5.27 Å and all at 7.28 Å", "energy_meV_per_magnetic_atom": 7.4}, {"order": "spins opposed in 1/6 of the Mn–Mn pairs at 5.27 Å and 1/3 at 7.28 Å", "energy_meV_per_magnetic_atom": 35}, {"order": "spins opposed in 1/3 of the Mn–Mn pairs at 5.27 Å and 1/3 at 7.28 Å", "energy_meV_per_magnetic_atom": 72}, {"order": "spins opposed in all of the Mn–Mn pairs at 5.27 Å and none at 7.28 Å", "energy_meV_per_magnetic_atom": 175}]}, "structure": {"cell": {"a": 7.348, "c": 9.04}, "sites": [["Li", "1a", 0, 0, 0], ["Tl", "1b", 0, 0, 0.5], ["Tl", "2d", "1/3", "2/3", 0.1441], ["Mn", "2d", "1/3", "2/3", 0.6727], ["Br", "3f", 0.5, 0, 0.5], ["Br", "6i", 0.1671, 0.8329, 0.8294]], "relaxed_in": "r²SCAN+U+rVV10 (U = 1.7 eV on Mn)", "starting_structure": "a calculated one from the Alexandria database"}, "ground_state": {"method": "r²SCAN+U+rVV10", "program": "dft", "energy_above_hull_meV_per_atom": 62}, "notes_on_the_results": {"notes": ["By their coarse meshes of k-points, the list's energies can be several meV off.", "The pairs that Br bridges at over 140° are Mn–Br–Mn at 5.27 Å (180°).", "This is the lowest state found from nine collinear starts. The list's distances and energies, per Mn, are from rougher runs with fewer k-points, on the structure relaxed from parallel spins. With the two compared states relaxed and with the full k-points, the best other state lies 7.0 meV per Mn higher. The list leaves out further states, from +81 up.", "The electrons with a U may settle in several states, and this is the lowest that a search found in this cell.", "The ground state's Fermi level lies about 0.3 eV below a gap of about 2.8 eV, with 1 hole between them for every 15 atoms. It is a half-metal, with its gap in the minority spin.", "The crystal comes out as a metal with its U, which suits insulators: a U favours moments, and an order of charges or orbitals that would open a gap can be missed."]}}